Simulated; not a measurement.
{"what": "The passage of one Rh atom through monolayer 1H-TaS₂ with one Ta vacancy.", "series": ["Metals through monolayer 1H-TaS₂ with one Ta vacancy (the metal changes)", "Rh through openings in monolayer 1H-TaS₂ (the opening changes)", "Rh through sheets with one metal vacancy (the sheet changes)"], "method": "Plane-wave PAW DFT in our DFT code, with a smooth cutoff about 450 eV, Gaussian smearing of 0.1 eV, a dipole correction and a search for lower electronic states at each minimum and top. Structures, and every value that names no other method, are from rev-vdW-DF2 on a shifted 2×2 k-mesh, at its own lattice constant. The values of r²SCAN+rVV10, RPBE are single points at those structures, and not their own minima or saddles. RPBE has no dispersion. In our tests r²SCAN+rVV10 made cells of this sheet magnetic with no guest, which is probably false and makes that method's values noisy. Each value under energies includes the change that rev-vdW-DF2 gave on a shifted 4×4 k-mesh. The periodic cell is neutral, with one guest, and the sheet free-standing, with no substrate, metal film or field. Energies are static, with no zero-point or thermal terms, and with collinear spin and no spin–orbit coupling.", "search": "The learned potential PET-MAD-S 1.6 proposed the structures: it dropped the atom on up to ten spots of each face (or of one, where they're alike) and put it at 16 random places in the sheet, all within 2.5 Å of the defect's middle, and relaxed 6 ways through, of which 1 had its minima relaxed in DFT. The minima and tops given here were then relaxed in rev-vdW-DF2, with every atom free and the cell fixed, the tops by a climbing elastic band. The atom was also dropped into the widest channel, and straight over the potential's best landing, in rev-vdW-DF2 itself. The path is the lowest over all those hops, which may be joined through copies by symmetry. Hops that looked far lower than the highest weren't climbed. No path was tried on which the atom stays behind in place of one of the sheet's, so a lower route may exist.", "lab_check": "The barriers are unchecked, as we found no measured one for a metal's passage through a known opening. Against related measurements, mostly on supported sheets or bulk crystals, r²SCAN+rVV10 missed two of our marks. Taking a top under the free atom's energy plus 0.3 eV as passable, it gave 4 of 5 reported outcomes (3 of them inferred with DFT's help), but not the only one that was blocked, Au at bilayer silica. For K on graphene it gave a binding 46% (0.46 eV) stronger, and a height just over 7% lower, than those on graphite, against marks of 25% and 7%. It met our marks on 6 bond lengths in graphene's holes (1.2% off on average; 4 are EXAFS fits of N-doped carbon powders) and on adatoms' sites and magnetism (5 of 6 right, but not Co's site).", "known_errors": "The search can miss a lower path or minimum. A second one, with other random starts and twice the effort, moved 5 of 58 random cases' barriers by over 0.1 eV: one down by 0.4 eV (53%), and four up by 8 to 14%. Another learned potential led DFT to a barrier over 0.1 eV lower in 2 of 27 (by 4 to 5%), and to such a deeper minimum in 1 of 28 (by 7% of its binding). Cells about twice as large moved 10 barriers by 0.05 eV on average (1.5% of their mean, but 45% of the smallest), and their binding energies by up to 7%, though the cases that depend most on the k-mesh weren't among them. In 4 cases VASP, on the same structures, differed by up to 0.02 eV in the barrier (at most 8%) and up to 0.13 eV in the binding energy (29% of that one).", "definitions": "A minimum counts if the guest has pulled none of the sheet's atoms from its place and lies within 3.3 Å of the defect's axis, or else only where no other was found. A landing is the lowest such one that an atom dropped from that side relaxed into, which can lie within the sheet, or at which the proposed paths stopped at over 2.1 Å from the middle on that side, if the way from there has the same top. A barrier is the path's top over that landing, so it leaves out the energy to get away again afterwards. The binding energy is the free atom's and the empty sheet's, less that of the deepest minimum that counts, which needn't lie on the path. A height is over the sheet's middle plane, as that lies about the atom. The solid metal is fcc Rh.", "empty_sheet": {"cell": "S32Ta15", "unstrained_lattice_constant_A": 3.325, "faces_are_alike": true, "widest_straight_channel_radius_to_the_nuclei_A": 1.86, "cell_moment_muB": {"rev-vdW-DF2": 0.0, "r²SCAN+rVV10": 0.96, "RPBE": 0.0}, "work_function_of_the_upper_face_eV": 5.86, "about": "This is the lowest form that was found from starts near the plain cut. One whose atoms have hopped to other sites could be lower.", "largest_move_as_the_opening_relaxed_A": 0.86}, "free_atom_moment_muB": {"rev-vdW-DF2": 3.0, "r²SCAN+rVV10": 3.0, "RPBE": 3.0}, "outcome": "A trap lies on the path, out of which the atom has to climb about 4.0 eV in rev-vdW-DF2, more than the barrier from above. In rev-vdW-DF2 the opening holds the atom 5.5 eV more tightly than the perfect sheet does, so getting away costs more than passing.", "energies": {"barrier_from_above_eV": {"rev-vdW-DF2": 0.02, "r²SCAN+rVV10": 0.08, "RPBE": 0.06}, "binding_energy_eV": {"rev-vdW-DF2": 10.16, "r²SCAN+rVV10": 10.0, "RPBE": 9.02}, "top_over_the_free_atom_eV": {"rev-vdW-DF2": -6.16, "r²SCAN+rVV10": -5.81, "RPBE": -5.25}, "top_over_the_deepest_minimum_eV": {"rev-vdW-DF2": 4.0, "r²SCAN+rVV10": 4.18, "RPBE": 3.77}, "deepest_minimum_over_the_solid_metal_eV": {"rev-vdW-DF2": -4.04}, "top_over_the_solid_metal_eV": {"rev-vdW-DF2": -0.04}, "deepest_minimum_over_an_adatom_on_the_perfect_sheet_eV": {"rev-vdW-DF2": -5.5, "r²SCAN+rVV10": -6.03, "RPBE": -5.52}, "top_over_an_adatom_on_the_perfect_sheet_eV": {"rev-vdW-DF2": -1.5, "r²SCAN+rVV10": -1.84, "RPBE": -1.75}}, "agreement": {"barrier_from_above": "The 3 functionals span 0.06 eV, and agree on the sign.", "binding_energy": "The 3 functionals span 1.14 eV (11% of rev-vdW-DF2's value), and agree on the sign.", "top_over_the_free_atom": "The 3 functionals span 0.91 eV (15% of rev-vdW-DF2's value), and agree on the sign."}, "landing_from_above": {"height_A": 2.14, "nearest_neighbours_A": {"S": [2.21, 2.21, 2.21]}, "guest_hirshfeld_moment_muB": 0.0, "guest_bader_charge_e": 0.39, "sheet_bonds_opened": ["S–S from 2.12 to 3.25 Å", "S–S from 2.13 to 3.20 Å"], "largest_move_of_a_sheet_atom_A": 1.08, "cell_moment_muB": {"rev-vdW-DF2": 0.0, "r²SCAN+rVV10": 2.17, "RPBE": 1.66}, "work_function_of_the_upper_face_eV": 5.85}, "deepest_minimum": {"height_A": -0.0, "nearest_neighbours_A": {"S": [2.43, 2.43, 2.43, 2.43, 2.43, 2.43], "Ta": [3.31, 3.31, 3.32, 3.33]}, "guest_hirshfeld_moment_muB": 0.0, "guest_bader_charge_e": 0.33, "sheet_bonds_opened": ["S–S from 2.12 to 3.08 Å", "S–S from 2.13 to 3.06 Å"], "largest_move_of_a_sheet_atom_A": 0.82, "cell_moment_muB": {"rev-vdW-DF2": 0.0, "r²SCAN+rVV10": 0.23, "RPBE": 0.8}, "work_function_of_the_upper_face_eV": 6.0}, "top_of_the_path": {"height_A": 1.93, "nearest_neighbours_A": {"S": [2.21, 2.21, 2.21]}, "guest_hirshfeld_moment_muB": 0.0, "guest_bader_charge_e": 0.36, "sheet_bonds_opened": ["S–S from 2.12 to 3.29 Å", "S–S from 2.13 to 3.27 Å"], "largest_move_of_a_sheet_atom_A": 1.14, "cell_moment_muB": {"rev-vdW-DF2": 0.0, "r²SCAN+rVV10": 2.35, "RPBE": 1.36}, "work_function_of_the_upper_face_eV": 5.93, "energy_of_bending_the_sheet_alone_eV": 0.8}, "path": {"about": "From above to below, in rev-vdW-DF2, without the finer mesh. Energies count from the landing from above, and the images' include the smearing's entropy.", "steps": [{"minimum_eV": 0.0, "height_A": 2.14, "nearest_neighbours_A": {"S": [2.21, 2.21, 2.21]}}, {"hop": "climbed", "top_eV": 0.01, "images_height_A": [2.14, 1.93, 0.48, -0.0, 0.29], "images_eV": [0.0, 0.01, -2.56, -3.8, -2.5], "images_cell_moment_muB": [0, 0, 0, 0, 0], "its_dips_relaxed": [{"minimum_eV": -3.99, "height_A": 0.0, "nearest_neighbours_A": {"S": [2.42, 2.43, 2.43, 2.43, 2.43, 2.43], "Ta": [3.31, 3.31, 3.32, 3.33]}}]}, {"minimum_eV": -2.52, "height_A": 0.29, "nearest_neighbours_A": {"S": [2.29, 2.36, 2.36, 2.39, 2.39], "Ta": [2.79, 2.79, 3.31, 3.31]}}, {"hop": "climbed", "top_eV": -2.47, "images_height_A": [0.29, 0.19, 0.04, 0.0, -0.0], "images_eV": [-2.5, -2.45, -2.93, -3.81, -3.98], "images_cell_moment_muB": [0, 0, 0, 0, 0]}, {"minimum_eV": -3.99, "height_A": -0.0, "nearest_neighbours_A": {"S": [2.43, 2.43, 2.43, 2.43, 2.43, 2.43], "Ta": [3.31, 3.31, 3.32, 3.33]}}, {"hop": "a copy of another by symmetry", "top_eV": -2.47, "images_height_A": [0.0, -0.0, -0.04, -0.19, -0.29], "images_eV": [-3.98, -3.81, -2.93, -2.45, -2.5], "images_cell_moment_muB": [0, 0, 0, 0, 0]}, {"minimum_eV": -2.52, "height_A": -0.29, "nearest_neighbours_A": {"S": [2.29, 2.36, 2.36, 2.39, 2.39], "Ta": [2.79, 2.79, 3.31, 3.31]}}, {"hop": "a copy of another by symmetry", "top_eV": 0.01, "images_height_A": [-0.29, 0.0, -0.48, -1.93, -2.14], "images_eV": [-2.5, -3.8, -2.56, 0.01, 0.0], "images_cell_moment_muB": [0, 0, 0, 0, 0], "its_dips_relaxed": [{"minimum_eV": -3.99, "height_A": -0.0, "nearest_neighbours_A": {"S": [2.42, 2.43, 2.43, 2.43, 2.43, 2.43], "Ta": [3.31, 3.31, 3.32, 3.33]}}]}, {"minimum_eV": 0.0, "height_A": -2.14, "nearest_neighbours_A": {"S": [2.21, 2.21, 2.21]}}], "crosses_this_far_from_the_axis_A": 0.0}, "structures": {"about": "Cartesian positions in Å, from rev-vdW-DF2, of the guest and of 24 of the sheet's atoms about its way.", "cell": [[13.302, 0.0, 0.0], [-6.651, 11.52, 0.0], [0.0, 0.0, 17.0]], "empty": ["S 1.64 -0.95 1.35", "S 1.39 -0.86 -0.76", "Ta -1.85 3.03 -0.14", "S -0.05 1.65 0.78", "S 0.00 1.89 -1.33", "S -1.63 4.79 1.53", "Ta 1.71 -3.12 0.14", "S 3.33 -3.81 -1.53", "Ta 3.54 0.04 0.10", "S 4.96 -0.98 -1.55", "Ta 1.81 3.04 -0.10", "S 3.31 1.97 1.58", "S 3.36 1.88 -1.58", "S 1.63 4.79 1.55", "S -4.95 -0.94 1.52", "S -3.30 -3.82 -1.52", "Ta -3.27 -0.07 -0.10", "S -1.78 -1.04 1.64", "S -1.80 -1.02 -1.65", "S -3.28 1.90 1.48", "S -3.36 1.91 -1.67", "Ta -1.69 -2.81 0.10", "S -0.03 -3.86 1.66", "S 0.01 -3.79 -1.48"], "landing_from_above": ["Rh 0.00 0.00 2.19", "S 1.88 -1.08 1.74", "S 1.63 -0.94 -1.50", "Ta -1.63 2.90 -0.05", "S 0.00 2.16 1.73", "S 0.00 1.89 -1.47", "S -1.69 4.81 1.58", "Ta 1.71 -2.84 -0.05", "S 3.34 -3.86 -1.58", "Ta 3.31 -0.06 -0.05", "S 5.01 -0.96 -1.58", "Ta 1.63 2.90 -0.05", "S 3.31 1.90 1.49", "S 3.31 1.91 -1.57", "S 1.68 4.82 1.57", "S -5.01 -0.94 1.58", "S -3.35 -3.86 -1.57", "Ta -3.33 -0.04 -0.05", "S -1.87 -1.08 1.73", "S -1.63 -0.94 -1.46", "S -3.31 1.91 1.49", "S -3.31 1.91 -1.57", "Ta -1.69 -2.86 -0.05", "S 0.01 -3.81 1.49", "S 0.00 -3.82 -1.57"], "deepest_minimum": ["Rh 0.01 0.00 0.00", "S 1.63 -0.94 1.54", "S 1.63 -0.94 -1.54", "Ta -1.66 2.88 0.00", "S 0.00 1.88 1.53", "S 0.00 1.88 -1.53", "S -1.66 4.79 1.57", "Ta 1.66 -2.86 0.00", "S 3.32 -3.83 -1.57", "Ta 3.31 -0.01 0.00", "S 4.98 -0.96 -1.56", "Ta 1.67 2.87 0.00", "S 3.31 1.91 1.56", "S 3.31 1.91 -1.56", "S 1.66 4.80 1.56", "S -4.98 -0.96 1.57", "S -3.33 -3.84 -1.56", "Ta -3.32 0.00 0.00", "S -1.63 -0.94 1.53", "S -1.63 -0.94 -1.53", "S -3.32 1.92 1.55", "S -3.32 1.92 -1.55", "Ta -1.66 -2.89 0.00", "S 0.00 -3.82 1.56", "S 0.00 -3.82 -1.56"], "top_of_the_path": ["Rh -0.03 0.02 1.99", "S 1.88 -1.08 1.76", "S 1.64 -0.95 -1.51", "Ta -1.59 2.89 -0.03", "S 0.03 2.22 1.77", "S 0.00 1.90 -1.49", "S -1.68 4.82 1.57", "Ta 1.70 -2.83 -0.05", "S 3.33 -3.86 -1.58", "Ta 3.30 -0.06 -0.05", "S 5.01 -0.95 -1.58", "Ta 1.62 2.90 -0.05", "S 3.31 1.91 1.48", "S 3.31 1.91 -1.57", "S 1.68 4.82 1.57", "S -5.02 -0.96 1.57", "S -3.33 -3.87 -1.59", "Ta -3.30 -0.07 -0.03", "S -1.91 -1.13 1.77", "S -1.64 -0.95 -1.49", "S -3.30 1.91 1.49", "S -3.30 1.91 -1.55", "Ta -1.71 -2.85 -0.05", "S 0.00 -3.82 1.48", "S 0.00 -3.82 -1.57"]}, "run_times": ["relaxation with rev-vdW-DF2 in our DFT code (3 atoms): 9 s on 8 vCPUs (AMD EPYC).", "starting structures, relaxed by the learned potential PET-MAD-S 1.6 (47 atoms): 48 s on 4 vCPUs (AMD EPYC).", "rev-vdW-DF2 relaxations in our DFT code, with searches for lower electronic states, 29 runs (47 to 48 atoms): 83 to 1,119 s each on 16 vCPUs (AMD EPYC, Intel Xeon).", "a search for resting places and paths, by the learned potential PET-MAD-S 1.6 (48 atoms): 281 s on 8 vCPUs (AMD EPYC).", "rev-vdW-DF2 climbing elastic band in our DFT code, with a search for lower electronic states at its top, 2 runs (48 atoms): 358 to 544 s each on 16 vCPUs (AMD EPYC).", "single points in our DFT code, with searches for lower electronic states, by rev-vdW-DF2, r²SCAN+rVV10, RPBE, 5 runs (1 to 48 atoms): 40 to 2,611 s each on 16 vCPUs (AMD EPYC).", "single points in our DFT code, with searches for lower electronic states, by rev-vdW-DF2 (47 atoms): 880 s on 16 vCPUs (Intel Xeon).", "rev-vdW-DF2 relaxation of the solid metal in our DFT code (1 atoms): 13 s on 8 vCPUs (AMD EPYC)."]}